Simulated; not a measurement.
{"formula": "Ti3GaC", "space_group": "P4/mbm", "property": "optical response and colour of a metal", "method": {"name": "r²SCAN", "program": "dft", "known_error": "In our tests on 21 metals, its reflectance near 633 nm missed the measured one by 4 percentage points in the median, but by 19 to 28 in copper, TiN and AuAl₂, and in an earlier test by 38 in VN."}, "notes": ["The spectrum is that of independent particles, without local fields or spin–orbit coupling. The free electrons' damping isn't calculated, but taken as 0.1 eV. The transitions between bands are smeared by 0.1 eV, and their lifetimes, which would smooth peaks and dips, are left out.", "A reflectance is a flat surface's at normal incidence, and the colour is that of its mirror reflection in daylight. They and ε are means over polarisations. The film is free-standing and has that mean ε, and the sunlight is AM1.5G. The sphere is far smaller than the wavelength, and a value for a range is a mean over photon energy.", "The lowest plasmon is taken as the first energy at which ε₁ rises through zero with an ε₂ under 2, or under 5 if that zero is sharp. The strongest peak of energy loss can lie far higher. Over 8 eV ε₁ often grazes zero, so the plasmon can be many eV wide, and another zero could have counted. Its energy hasn't been tested against measurement."], "caution": "The crystal's structure or ground state is in some doubt; see the notes after the results.", "structure": {"cell": {"a": 5.828, "c": 4.189}, "sites": [["Ti", "2a", 0, 0, 0], ["Ti", "4h", 0.219, 0.719, 0.5], ["Ga", "2d", 0, 0.5, 0], ["C", "2b", 0, 0, 0.5]], "relaxed_in": "r²SCAN", "starting_structure": "a calculated one from the Alexandria database"}, "values": {"unscreened_plasma_energy_of_free_electrons_eV": 2.84, "polarisation_of_plasmon_and_onset": "none, as they are those of the mean ε", "lowest_plasmon_eV": 17.26, "interband_onset_eV": null, "reflectance_percent": {"450 nm": 54, "550 nm": 51, "633 nm": 49, "650 nm": 49}, "permittivity_at_633_nm": {"ε1": 12, "ε2": 21}, "interband_ε2": {"0.5 eV": 22, "0.75 eV": 26, "1 eV": 22, "1.25 eV": 20, "1.5 eV": 18, "2 eV": 20, "3 eV": 17, "5 eV": 12}, "colour_CIELAB": {"L*": 77, "a*": -2, "b*": -3, "C*": 4}, "sunlight_absorbed_by_an_opaque_piece_percent": 50, "daylight_through_a_10_nm_film_percent": 19, "width_of_hyperbolic_range_eV": 0.0, "absorption_of_a_small_sphere_in_water_um2_per_um3": {"400 to 700 nm": 11, "700 to 1350 nm": 4.7}, "mean_interband_ε2_from_800_to_2500_nm": 22}, "ground_state": {"method": "r²SCAN", "program": "dft", "energy_above_hull_meV_per_atom": 47, "magnetic_order": "none"}, "notes_on_the_results": {"notes": ["The free electrons' plasma energy is 2.84 eV (2.8 across c and 2.9 along c). The mean ε₁ first rises through zero at 0.49 eV, but with an ε₂ of 29 that is too damped to count as a plasmon. The lowest zero that is sharp, or has little loss, is the plasmon at 17.26 eV.", "Up to 8 eV, the mean ε₂ of the transitions between bands has local peaks of 26 at 0.8 eV, 26 at 2.4 eV and 16 at 5.7 eV. It is already over 1 at 0.3 eV, the lowest energy that is looked at, so no onset is given. A clear window, in which it stays under 1 just above the plasmon, is looked for only where the plasmon lies under 5 eV.", "Between 0.5 and 5 eV, a small sphere of it in water absorbs with its most prominent peak at 4.16 eV, where its cross-section for each volume is 43 μm² per μm³ and ε is 0.03 + 8.6i. The sphere's plasmon needs ε₁ near −3.5 and a small ε₂.", "From 3.59 eV to 3.89 eV, ε₁ is negative for one polarisation and positive for another, and that is the widest of several such stretches. But to count as hyperbolic it has to be larger in size than ε₂ in both, and no such range is 0.05 eV wide. Within that stretch it comes nearest at 3.80 eV, where ε is −1.4 + 11i across c and 1.8 + 13i along c.", "The remaining notes are on the crystal's structure and ground state.", "The crystal lies 47 meV per atom above another structure of this formula, one from OQMD in space group Cmcm."]}, "run_times": {"this_property": ["r²SCAN single point with independent-particle optics (10 atoms, 432 k-points, 75 empty bands): 15 min on 4 vCPUs (AMD EPYC)."]}}